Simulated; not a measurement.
{"formula": "Mo2PdPt3", "space_group": "Pmm2", "property": "orbital make-up of the electronic states", "method": {"name": "r²SCAN, with Löwdin's projections of the states", "program": "our DFT code", "known_error": "In our tests on 61 crystals, our DFT code and VASP agreed within 0.05 eV on a centre and 1 point on a share nine times in ten, but another choice of orbitals often changes a share by 10 to 60% of itself, and typically moves a centre by 0.1 eV, or by 0.3 for an early metal's d and 0.7 for a metal's p."}, "notes": ["Our DFT code projects the states on free atoms' orbitals, made orthogonal by Löwdin's method, and our own script averages over energy, so counts and shares are approximate.", "A shell's centre is the mean energy of the middle 80% of its filled states, over all its element's atoms, and its marks are the means around their 10% and 90% points. Its count includes its share of the bonds, so a formally empty shell has one too.", "Energies are from the Fermi level, and states are counted down to −12 eV, or −17 for Mo 4d. A shell may have gaps between its marks, so its centre is a mean and needn't be a level. Weight in a distant band can pull a mark far out, and the centre too.", "Densities of states are of both spins, and are converged to about 5%, except beside narrow peaks and in dips. Those at the Fermi level are averaged over about 0.1 eV, so beside a steep edge they take in its tail.", "The rest of the states lies in shells that aren't named, such as most elements' outer s, or in no orbital, as between the atoms. Most metals' empty p shells aren't projected on, so their neighbours' counts and shares take in part of that weight.", "These states are calculated without spin–orbit coupling, which would split Pt 5d."], "structure": {"cell": {"a": 2.759, "b": 3.946, "c": 8.283}, "sites": [["Mo", "1a", 0, 0, 0], ["Mo", "1d", 0.5, 0.5, 0.4989], ["Pd", "1a", 0, 0, 0.6656], ["Pt", "1a", 0, 0, 0.3396], ["Pt", "1d", 0.5, 0.5, 0.1627], ["Pt", "1d", 0.5, 0.5, 0.8335]], "relaxed_in": "r²SCAN", "starting_structure": "a calculated one from the Open Quantum Materials Database"}, "values": {"filled_shells": {"Mo 4d": {"electrons_per_atom": 5.1, "centre_eV": -3.04, "lower_mark_eV": -6.2, "upper_mark_eV": -0.6}, "Pd 4d": {"electrons_per_atom": 9.2, "centre_eV": -3.64, "lower_mark_eV": -5.9, "upper_mark_eV": -1.5}, "Pt 5d": {"electrons_per_atom": 8.8, "centre_eV": -4.08, "lower_mark_eV": -6.3, "upper_mark_eV": -1.5}}, "states_at_the_fermi_level_per_eV_per_atom": 0.62, "mean_states_per_eV_per_atom_in_ranges_from_the_fermi_level": {"−1.5 to 0 eV": 0.72, "−0.3 to 0 eV": 0.6, "0 to 0.3 eV": 0.59, "0 to 1.5 eV": 0.89}, "shares_at_the_fermi_level_percent": {"Mo 4d": 54, "Pt 5d": 27, "Pd 4d": 9, "the rest": 10}, "states_at_the_fermi_level_per_eV_per_atom_of_its_element": {"Mo 4d": 1.01, "Pd 4d": 0.34, "Pt 5d": 0.34}}, "ground_state": {"method": "r²SCAN", "program": "our DFT code", "energy_above_hull_meV_per_atom": 0, "magnetic_order": "none"}, "notes_on_the_results": {"notes": ["Within 1.5 eV of the Fermi level the density of states, per eV and atom and averaged over about 0.1 eV, is highest (1.26) at the upper end of that range. Within 1.5 eV of the Fermi level it is lowest (0.50) at +0.45 eV."]}, "run_times": {"this_property": ["Our DFT code, r²SCAN single point with density of states (6 atoms, 585 k-points, 3,264-point k-mesh for the density of states): 36 s on 16 vCPUs (AMD EPYC)."]}}